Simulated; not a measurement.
{"formula": "Pt2ZrAl", "space_group": "P6_3/mmc", "property": "surface energy and work function", "of": {"face": "(1 0 -1 1)", "termination": "half a plane of Al, with Zr at 0.28 Å beneath it as cut"}, "method": {"name": "r²SCAN on a slab", "program": "dft", "known_error": "In our r²SCAN tests, work functions were 0.2 eV too low on average and up to 0.7 (37 faces of 16 crystals), and five elements' mean surface energies within 21% of measurement; compounds' are untested."}, "notes": ["The surface stress is rough: in our test on one face of a metal, it went from 0.8 to 1.9 N/m with the mesh and the thickness.", "The cut leaves half of one plane on each side, and a face that ends in a whole plane can have very different values.", "The slab is bare and stoichiometric. A learned potential (PET-OMat) chose its cut and starting positions, from which r²SCAN relaxed it. A reconstruction may have been missed, and no other thickness was tried.", "The values leave out spin–orbit coupling."], "structure": {"cell": {"a": 4.272, "c": 8.684}, "sites": [["Zr", "2c", "1/3", "2/3", 0.25], ["Pt", "4f", "1/3", "2/3", 0.587], ["Al", "2a", 0, 0, 0]], "relaxed_in": "r²SCAN", "starting_structure": "a guess, made by putting other elements into a known structure and scaling its cell", "slab": {"atoms": 64, "thickness_A": 13.6, "surface_cell": {"a": 4.27, "b": 18.88, "gamma": 90.0}}}, "values": {"surface_energy_J_per_m2": 2.12, "work_function_eV": 3.69, "tensile_surface_stress_averaged_over_directions_N_per_m": 0.4, "outer_atoms_move_out_from_slab_middle_A": {"Al": -0.17}}, "ground_state": {"method": "r²SCAN", "program": "dft", "energy_above_hull_meV_per_atom": 0, "magnetic_order": "none"}, "notes_on_the_results": {"notes": ["The cut breaks 17.4 Zr–Al (3.29 Å), 14.9 Pt–Zr (2.84 to 2.93 Å), 12.4 Pt–Al (2.58 Å) and 7.4 Pt–Pt (2.89 Å) bonds per nm², for the two new faces together.", "Another cut of this face gives 2.12 J/m², as the mean of its two sides."]}, "run_times": {"this_property": ["The learned potential PET-OMat, first guess at the structure, which DFT may not use (8 atoms): 7 s on 4 vCPUs (AMD EPYC).", "The learned potential PET-OMat, screening and relaxations of candidate slabs, 4 runs (at most 112 atoms): from 25 s (1 face) to 3.1 min (13 faces) on 16 vCPUs, summing to 5.4 min.", "r²SCAN relaxation in a fixed cell, 5 runs (cell with vacuum): from 30 s (24 atoms, 45 k-points, 6 steps) to 2.9 min (64 atoms, 18 k-points, 5 steps) on 16 vCPUs, summing to 7.8 min.", "r²SCAN single point, 6 runs: from 12 s (16 atoms, 169 k-points, cell with vacuum) to 2.4 min (32 atoms, 78 k-points, cell with vacuum) on 16 vCPUs, summing to 7.0 min.", "r²SCAN single point, 3 runs (8 atoms): from 24 s (1,352 k-points) to 2.5 min (1,560 k-points) on 4 vCPUs (Intel Xeon), summing to 4.3 min.", "Together these used 5.7 vCPU-hours.", "These runs were for 5 cuts of its faces together."]}}